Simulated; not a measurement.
{"formula": "K6Pb2O5", "space_group": "P-1", "property": "spin–orbit splittings at the band edges", "method": {"name": "r²SCAN with spin–orbit coupling", "program": "dft", "known_error": "In our tests on 11 semiconductors with no atom heavier than tellurium, r²SCAN's split-off energies were typically 5% under the measured ones (in Carrier and Wei, arXiv:cond-mat/0403409), while its gaps are usually too narrow, and its spin splittings have had only one test against measurement (Sakano et al., arXiv:1205.3005)."}, "notes": ["The bands, and so the gap, were made self-consistent with spin–orbit coupling, with no atom moved.", "The crystal has an inversion, which with time reversal keeps every level twofold, so no band's spins are split.", "Coordinates of k are in the reciprocal axes of the conventional cell.", "The remaining notes are on the crystal's structure and ground state.", "The gap in r²SCAN is typically 20 to 30% too narrow, by our tests."], "structure": {"cell": {"a": 6.408, "b": 7.6, "c": 12.455, "alpha": 78.82, "beta": 84.11, "gamma": 87.73}, "sites": [["K", "2i", 0.0678, 0.3928, 0.1349], ["K", "2i", 0.0906, 0.8672, 0.1246], ["K", "2i", 0.185, 0.0507, 0.3771], ["K", "2i", 0.1958, 0.5122, 0.378], ["K", "2i", 0.2771, 0.7005, 0.6254], ["K", "2i", 0.4198, 0.407, 0.8835], ["Pb", "2i", 0.2569, 0.2103, 0.6363], ["Pb", "2i", 0.4116, 0.8704, 0.8543], ["O", "2i", 0.0147, 0.242, 0.5265], ["O", "2i", 0.1173, 0.3827, 0.743], ["O", "2i", 0.1467, 0.9483, 0.7446], ["O", "2i", 0.245, 0.6735, 0.9777], ["O", "2i", 0.4212, 0.3067, 0.2422]], "relaxed_in": "r²SCAN", "starting_structure": "a calculated one from the Materials Project"}, "values": {"r²SCAN_gap_without_the_coupling_eV": 2.53, "r²SCAN_gap_with_the_coupling_eV": 2.53, "valence_top_at": "zone-boundary point k = (0.5, 0.5, 0)", "conduction_bottom_at": "zone-boundary point k = (0.5, 0, 0)", "valence_spin_splitting_meV": 0, "valence_spin_splitting_coefficient_α_eV_Å": 0, "conduction_spin_splitting_meV": 0, "conduction_spin_splitting_coefficient_α_eV_Å": 0}, "ground_state": {"method": "r²SCAN", "program": "dft", "energy_above_hull_meV_per_atom": 0, "magnetic_order": "none"}, "notes_on_the_results": {"notes": ["Without the coupling, neither edge is a threefold level that lies clear of the other bands, so no split-off energy is given."]}, "run_times": {"this_property": ["r²SCAN+SOC single point with band energies (26 atoms, 18 k-points, with a search for the band edges over many further k-points): 31 s on 16 vCPUs (AMD EPYC)."]}}